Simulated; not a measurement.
{"formula": "Nb2PtSe4S2", "space_group": "C2/m", "property": "relaxed structure and formation energy", "method": {"name": "r²SCAN+rVV10", "program": "dft", "known_error": "On layered crystals in our tests, it missed measured formation enthalpies by 0.08 eV per atom and volumes by 1.9% on average. Its competing phases and elements may have used any of our builds. Put on one zero, their energies agreed within 0.13 meV per atom in nine of ten, but about one magnetic run in fifty ended in another state."}, "notes": ["A learned potential took the relaxation's first steps, and DFT finished it. No distortion of lower symmetry was looked for, except any that an order of spins or orbitals brings, so the crystal may be unstable against one.", "The values with spin–orbit coupling rest on a further run, with no atom moved. All the others leave it out.", "The hull is built from a list of measured and predicted phases of these elements, in the same method. Most of those were relaxed by a learned potential and then loosely by DFT, which in a few left the potential's cell as it was.", "In our tests the cohesive energies of 22 transition metals missed by 0.4 eV per atom on average, and a compound carries its elements' errors in proportion.", "The states at the Fermi level are averaged over about 0.1 eV.", "A label such as Se1 counts that element's sites, in the structure's order.", "The formation energy is relative to fcc Pt, bcc Nb, trigonal Se and orthorhombic S₈.", "Our list of phases has no other structure of this formula, so none was compared."], "structure": {"cell": {"a": 12.407, "b": 3.351, "c": 10.541, "beta": 118.51}, "sites": [["Pt", "2a", 0, 0, 0], ["Nb", "4i", 0.3201, 0, 0.7128], ["Se", "4i", 0.2254, 0, 0.129], ["Se", "4i", 0.3456, 0, 0.4675], ["S", "4i", 0.0137, 0, 0.2286]], "relaxed_in": "r²SCAN+rVV10", "before_relaxation": {"source": "a calculated one from the Open Quantum Materials Database", "space_group": "C2/m", "cell": {"a": 13.375, "b": 3.353, "c": 10.829, "beta": 120.73}, "sites": [["Pt", "2a", 0, 0, 0], ["Nb", "4i", 0.3238, 0, 0.7144], ["Se", "4i", 0.2159, 0, 0.128], ["Se", "4i", 0.3386, 0, 0.4687], ["S", "4i", 0.0197, 0, 0.2291]]}}, "values": {"formation_energy_eV_per_atom": -0.863, "energy_above_hull_meV_per_atom": 36, "cohesive_energy_eV_per_atom": 4.93, "band_gap_eV": 0.0, "states_at_fermi_level_per_eV_per_atom": 0.16, "unenhanced_sommerfeld_coefficient_mJ_per_K2_per_mol_of_atoms": 0.37, "density_g_per_cm3": 6.56, "volume_Å3_per_atom": 21.39, "magnetic_order": "none", "formation_energy_with_spin_orbit_eV_per_atom": -0.857, "band_gap_with_spin_orbit_eV": 0.0, "states_at_fermi_level_with_spin_orbit_per_eV_per_atom": 0.16, "dimensions_of_bonding": 2, "is_polar": false, "nearest_neighbours_Å": {"Pt–S": 2.33, "Pt–Se": 2.46, "Nb–S": 2.5, "Nb–Se": 2.61}, "neighbours": {"Pt": "2 S at 2.33 Å, 2 Se at 2.46 Å and 4 Nb at 3.24 Å [PtS₂Se₂ square, angles 86 to 94°]", "Nb": "2 S at 2.50 Å, 5 Se (2 at 2.61, 2 at 2.63 and 1 at 2.75 Å) and 2 Pt at 3.24 Å", "Se1": "1 Pt at 2.46 Å, 2 Nb at 2.61 Å and 1 Se at 3.14 Å", "Se2": "3 Nb (2 at 2.63 and 1 at 2.75 Å) and 3 Se (1 at 3.14 and 2 at 3.23 Å)", "S": "1 Pt at 2.33 Å and 2 Nb at 2.50 Å"}, "shortest_distances_of_other_pairs_Å": {"Pt–Pt": 3.35, "Nb–Nb": 3.35}, "lowest_mixture_of_other_formulas": [{"formula": "Nb3S5", "space_group": "P1", "share_of_atoms": 0.356, "formation_energy_eV_per_atom": -1.335, "structure_is_from": "the Materials Project"}, {"formula": "PtSe2", "space_group": "P-3m1", "share_of_atoms": 0.311, "formation_energy_eV_per_atom": -0.443, "structure_is_from": "the Materials Project"}, {"formula": "PtNb8Se20", "space_group": "C2/m", "share_of_atoms": 0.215, "formation_energy_eV_per_atom": -0.894, "structure_is_from": "the Materials Project"}, {"formula": "NbSe3", "space_group": "P2_1/m", "share_of_atoms": 0.118, "formation_energy_eV_per_atom": -0.801, "structure_is_from": "the Materials Project"}], "energy_above_that_mixture_meV_per_atom": 36}, "notes_on_the_results": {"notes": ["Through its 2 Se and 2 S, Pt shares edges with 4 Nb. Through its 5 Se and 2 S, Nb shares faces with 2 Nb, and edges with 2 Pt and 2 Nb.", "The strongest bonds, judged by their lengths, form layers, and the shortest contact between those is Se–Se at 3.49 Å.", "No lower state came from starting with parallel spins.", "It has no gap, as the valence and conduction bands overlap, by at least 0.55 eV.", "With spin–orbit coupling it has no gap, as the valence and conduction bands overlap by at least 0.56 eV. Without it there is none, as they overlap by at least 0.55 eV. The two overlaps come from different k-points, so a change in them needn't all be the coupling's."]}, "run_times": {"relaxation_and_ground_state": ["The learned potential PET-MAD, first guess at the structure, which DFT may not use (9 atoms): 12 s on 4 vCPUs (AMD EPYC).", "r²SCAN+rVV10 single point, 2 runs (9 atoms): 8 s (225 k-points, light settings) and 16 s (54 k-points, spin-polarised) on 4 vCPUs (AMD EPYC).", "r²SCAN+rVV10 single point, 2 runs (9 atoms, 225 k-points, spin-polarised, light settings): 8 s each on 16 vCPUs (AMD EPYC).", "r²SCAN+rVV10 relaxation, 2 runs (9 atoms): 15 s (225 k-points, 8 steps) and 31 s (480 k-points, 4 steps) on 16 vCPUs.", "r²SCAN+rVV10 single point with band energies, 4 runs (9 atoms, 240 k-points): from 6 s (bands at 25 k-points) to 30 s (bands at 1,104 k-points) on 16 vCPUs, summing to 56 s.", "r²SCAN+rVV10 single point with density of states (9 atoms, 108 k-points, 864-point k-mesh for the density of states): 9 s on 16 vCPUs (AMD EPYC).", "r²SCAN+rVV10+SOC single point with density of states (9 atoms, 108 k-points, 864-point k-mesh for the density of states): 42 s on 16 vCPUs (Intel Xeon).", "r²SCAN+rVV10+SOC single point with band energies (9 atoms, 108 k-points, bands at 14 k-points): 15 s on 16 vCPUs (AMD EPYC).", "Together these used 51 vCPU-minutes."]}}